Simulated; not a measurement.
{"formula": "Ac2Ti2O7", "space_group": "Cmc2_1", "property": "electric field gradients and quadrupole couplings", "method": {"name": "r²SCAN", "program": "dft", "known_error": "In our tests on 74 crystals, 83 quadrupole couplings of various elements lay typically 10% from the measured ones, and within 25% four times in five, though small ones can be far off."}, "notes": ["The gradients are for atoms at rest. Vzz is the tensor's principal value of largest size. A coupling is the size of eQVzz/h, for the isotope's tabulated quadrupole moment Q (Stone, IAEA, INDC(NDS)-0833, 2021). A site's number counts its element's sites in the structure's order.", "We haven't compared a gradient at Ac1 and Ac2 with measurement, so the known error doesn't cover it.", "The values leave out spin–orbit coupling.", "The remaining notes are on the crystal's structure and ground state.", "In a wide-gap oxide of Ti, V, Nb, Ta, Mo or W, the gap in r²SCAN is typically 0 to 15% below the measured edge of absorption, by our tests."], "structure": {"cell": {"a": 3.98, "b": 25.906, "c": 5.677}, "sites": [["Ac", "4a", 0, 0.0535, 0], ["Ac", "4a", 0, 0.1992, 0.4219], ["Ti", "4a", 0, 0.3358, 0.4519], ["Ti", "4a", 0, 0.4395, 0.9947], ["O", "4a", 0, 0.0515, 0.5176], ["O", "4a", 0, 0.155, 0.9864], ["O", "4a", 0, 0.2824, 0.6708], ["O", "4a", 0, 0.2954, 0.1978], ["O", "4a", 0, 0.3865, 0.7898], ["O", "4a", 0, 0.4045, 0.2966], ["O", "4a", 0, 0.4925, 0.7527]], "relaxed_in": "r²SCAN", "starting_structure": "a guess, made by putting other elements into another crystal's structure, and relaxing or resizing it with learned potentials"}, "values": {"sites": {"Ac1": {"Vzz_1e21_V_per_m2": 27.6, "asymmetry": 0.37}, "Ac2": {"Vzz_1e21_V_per_m2": 52.9, "asymmetry": 0.26}, "Ti1": {"Vzz_1e21_V_per_m2": -4.78, "asymmetry": 0.03, "Vzz_axis": "towards a neighbouring O", "isotope": "49Ti", "quadrupole_coupling_size_MHz": 28.5, "highest_NQR_line_MHz": 6.11}, "Ti2": {"Vzz_1e21_V_per_m2": -3.69, "asymmetry": 0.15, "Vzz_axis": "towards a neighbouring O", "isotope": "49Ti", "quadrupole_coupling_size_MHz": 22.0, "highest_NQR_line_MHz": 4.71}, "O1": {"Vzz_1e21_V_per_m2": 2.52, "asymmetry": 0.57, "isotope": "17O", "quadrupole_coupling_size_MHz": 1.56, "highest_NQR_line_MHz": 0.444}, "O2": {"Vzz_1e21_V_per_m2": 2.93, "asymmetry": 0.5, "isotope": "17O", "quadrupole_coupling_size_MHz": 1.82, "highest_NQR_line_MHz": 0.522}, "O3": {"Vzz_1e21_V_per_m2": 0.65, "asymmetry": 0.47, "isotope": "17O", "quadrupole_coupling_size_MHz": 0.405, "highest_NQR_line_MHz": 0.117}, "O4": {"Vzz_1e21_V_per_m2": 0.42, "asymmetry": 0.45, "isotope": "17O", "quadrupole_coupling_size_MHz": 0.26, "highest_NQR_line_MHz": 0.075}, "O5": {"Vzz_1e21_V_per_m2": 0.43, "asymmetry": 0.38, "isotope": "17O", "quadrupole_coupling_size_MHz": 0.264, "highest_NQR_line_MHz": 0.077}, "O6": {"Vzz_1e21_V_per_m2": 2.07, "asymmetry": 0.3, "isotope": "17O", "quadrupole_coupling_size_MHz": 1.28, "highest_NQR_line_MHz": 0.378}, "O7": {"Vzz_1e21_V_per_m2": 1.71, "asymmetry": 0.42, "isotope": "17O", "quadrupole_coupling_size_MHz": 1.06, "highest_NQR_line_MHz": 0.307}}}, "ground_state": {"method": "r²SCAN", "program": "dft", "energy_above_hull_meV_per_atom": 0, "magnetic_order": "none"}, "run_times": {"this_property": ["r²SCAN single point with electric field gradients (22 atoms, 160 k-points): 32 s on 16 vCPUs (Intel Xeon)."]}}